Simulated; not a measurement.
{"formula": "ZnMn2GaO6", "space_group": "P1", "property": "band gap and magnetic moments under pressure", "method": {"name": "r²SCAN+U (U = 1.7 eV on Mn), from cells of slightly less and more volume with the shape and atoms relaxed, at 0 K", "program": "dft", "known_error": "In our tests of r²SCAN on nine mostly stiff crystals without moments, the gap's dE/d ln V was on average 1.0 eV from the measured one and its dE/dP 7 meV per GPa, though a soft crystal's error per GPa can be many times that, and those tests say nothing of a magnet's slopes."}, "notes": ["The remaining notes are on the crystal's structure and ground state.", "In our tests on oxides, the gap in r²SCAN with a U missed measured ones by 0.5 eV on average, and was about as often too wide as too narrow.", "r²SCAN+U can choose the wrong magnetic order, or give one to a crystal that really has none."], "structure": {"cell": {"a": 4.926, "b": 5.023, "c": 5.25, "alpha": 116.25, "beta": 89.98, "gamma": 118.61}, "sites": [["Zn", "1a", 0, 0, 0], ["Mn", "1a", 0.2701, 0.5363, 0.8354], ["Mn", "1a", 0.7782, 0.5542, 0.3584], ["Ga", "1a", 0.4775, 0.9546, 0.4499], ["O", "1a", 0.0602, 0.7175, 0.1374], ["O", "1a", 0.1692, 0.7248, 0.6263], ["O", "1a", 0.4066, 0.4644, 0.1389], ["O", "1a", 0.5422, 0.4151, 0.6179], ["O", "1a", 0.6732, 0.0879, 0.1572], ["O", "1a", 0.8593, 0.0189, 0.6206]], "relaxed_in": "r²SCAN+U (U = 1.7 eV on Mn)", "starting_structure": "a calculated one from the Alexandria database"}, "values": {"gap_slope_with_pressure_meV_per_GPa": -11.6, "gap_slope_with_log_volume_eV": 2.28, "least_direct_gap_slope_with_log_volume_eV": 1.99, "log_moment_slope_with_log_volume": 0.38, "hydrostatic_bulk_modulus_GPa": 196}, "ground_state": {"method": "r²SCAN+U", "program": "dft", "energy_above_hull_meV_per_atom": 56, "band_gap_eV": 0.1, "magnetic_order": "ferromagnetic"}, "notes_on_the_results": {"notes": ["With 1% less and more volume (steps of 0.01 in ln V), and the shape and atoms relaxed, in the same magnetic order, the pressure changes by +2.01 and −1.91 GPa, which is a bulk modulus of 196 GPa. Each 1% of volume changes a by 0.23%, b by 0.29% and c by 0.29%, and the angles too.", "The r²SCAN+U gap changes by −24 meV when squeezed and by +22 meV when stretched, so dE/d ln V is 2.28 eV and dE/dP is −11.6 meV per GPa.", "The least direct gap changes by −21 meV when squeezed and by +19 meV when stretched, so its dE/d ln V is 1.99 eV and its dE/dP is −10.2 meV per GPa.", "The integral of the spin density's size, which is 0.77 μB per atom, changes by −0.37% when squeezed and by +0.39% when stretched, so d ln m/d ln V is 0.38. The net moment doesn't change.", "The remaining notes are on the crystal's structure and ground state.", "The gap depends on the magnetic order: on the k-points of the final runs in r²SCAN+U, an order with opposed spins at +9.2 meV per Mn has a gap about 0.5 eV wider than the given order's."]}, "run_times": {"this_property": ["r²SCAN+U relaxation in a fixed cell, 9 runs (10 atoms, 432 k-points, spin-polarised): from 22 s (2 steps) to 82 s (5 steps) on 16 vCPUs (AMD EPYC), summing to 8.7 min.", "r²SCAN+U single point with band energies, 3 runs (10 atoms, 432 k-points, bands at 657 k-points, spin-polarised): 38 to 48 s each on 16 vCPUs (AMD EPYC), summing to 2.1 min.", "Together these used 2.9 vCPU-hours."]}}